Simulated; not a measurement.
{"formula": "Ba3SiI2", "space_group": "Fddd", "property": "relaxed structure and formation energy", "method": {"name": "r²SCAN+rVV10", "program": "dft", "known_error": "On compounds with a large volume per atom in our tests, it missed measured formation enthalpies by 0.06 eV per atom and volumes by 1.7% on average. Its competing phases and elements may have used one too. Put on one zero, their energies agreed within 0.13 meV per atom in nine of ten, but about one magnetic run in fifty ended in another state."}, "notes": ["A learned potential took the relaxation's first steps, and DFT finished it. No distortion of lower symmetry was looked for, except any that an order of spins or orbitals brings, so the crystal may be unstable against one.", "The values with spin–orbit coupling rest on a further run, with no atom moved. All the others leave it out.", "The hull is built from a list of measured and predicted phases of these elements, in the same method. Most of those were relaxed by a learned potential and then loosely by DFT, which in a few left the potential's cell as it was.", "A label such as Ba1 counts that element's sites, in the structure's order.", "The formation energy is relative to bcc Ba, diamond Si and solid I₂.", "Our list of phases has no other structure of this formula, so none was compared."], "caution": "Some of these results are doubtful; see the notes after them.", "structure": {"origin_choice": 2, "cell": {"a": 10.042, "b": 14.042, "c": 29.523}, "sites": [["Ba", "16e", 0.3347, 0.125, 0.125], ["Ba", "32h", 0.1099, 0.357, 0.2158], ["Si", "16g", 0.125, 0.125, 0.0408], ["I", "16g", 0.125, 0.125, 0.3789], ["I", "16g", 0.125, 0.125, 0.5479]], "relaxed_in": "r²SCAN+rVV10", "before_relaxation": {"source": "a measured one from the Crystallography Open Database", "space_group": "Fddd", "origin_choice": 2, "cell": {"a": 10.057, "b": 14.064, "c": 29.526}, "sites": [["Ba", "16e", 0.3339, 0.125, 0.125], ["Ba", "32h", 0.1093, 0.356, 0.216], ["Si", "16g", 0.125, 0.125, 0.0408], ["I", "16g", 0.125, 0.125, 0.3793], ["I", "16g", 0.125, 0.125, 0.5481]]}}, "values": {"formation_energy_eV_per_atom": -1.344, "energy_above_hull_meV_per_atom": 0, "cohesive_energy_eV_per_atom": 3.74, "band_gap_eV": 0.28, "gap_is_direct": true, "least_direct_gap_eV": 0.28, "density_g_per_cm3": 4.43, "volume_Å3_per_atom": 43.36, "magnetic_order": "none", "formation_energy_with_spin_orbit_eV_per_atom": -1.336, "band_gap_with_spin_orbit_eV": 0.27, "least_direct_gap_with_spin_orbit_eV": 0.27, "dimensions_of_bonding": 3, "is_polar": false, "nearest_neighbours_Å": {"Ba–Si": 3.24, "Ba–I": 3.54}, "neighbours": {"Ba1": "2 Si at 3.26 Å and 4 I (2 at 3.54 and 2 at 3.70 Å)", "Ba2": "2 Si at 3.24 and 3.27 Å (99° apart) and 4 I at 3.61 to 3.79 Å", "Si": "6 Ba (2 at 3.24, 2 at 3.26 and 2 at 3.27 Å) [octahedron, angles 81 to 94°]", "I1": "6 Ba (2 at 3.54, 2 at 3.67 and 2 at 3.71 Å) [IBa₆ octahedron, angles 80 to 100°]", "I2": "6 Ba (2 at 3.61, 2 at 3.70 and 2 at 3.79 Å) [IBa₆ octahedron, angles 80 to 104°]"}, "lowest_mixture_of_other_formulas": [{"formula": "Ba4SiI3", "space_group": "P2/c", "share_of_atoms": 0.889, "formation_energy_eV_per_atom": -1.414, "structure_is_from": "Alexandria"}, {"formula": "BaSi", "space_group": "Cmcm", "share_of_atoms": 0.111, "formation_energy_eV_per_atom": -0.557, "structure_is_from": "the Materials Project"}], "energy_above_that_mixture_meV_per_atom": -25}, "measured": ["Measured at an unlisted temperature: a = 10.057 Å, b = 14.064 Å and c = 29.526 Å (Wengert and Nesper, Journal of Solid State Chemistry 152, 460, 2000; COD 1522162). The relaxed volume is 0.3% smaller. In the measured cell, the relaxed fractional coordinates put every atom within 0.02 Å of its measured place.", "Measured: volume 43.50 Å³/atom (diffraction)."], "notes_on_the_results": {"notes": ["With a gap as narrow as this crystal's, r²SCAN+rVV10 can put the wrong valley lowest, as it does in Ge.", "Through its 4 I, each Ba shares edges with 5 Ba, and corners with 10 Ba (Ba–I–Ba 80 to 176°). That count leaves out Si.", "The relaxed crystal is itself among the listed phases, one from the Materials Project, and the Materials Project or the COD lists a sample in its space group.", "No moments survive from a start with parallel spins.", "The band gap is direct, at Γ. The conduction bands are as low at the zone-boundary point k = (0, 1, 0), to within 0.01 eV. Here k is in the reciprocal axes of the conventional cell.", "Spin–orbit coupling changes the gap by at most a third, and on average narrows the direct gaps by under a third of the least one, so the bands are taken not to be inverted by it. Its band edges weren't searched for again with spin–orbit coupling, so its gap with that may be too wide.", "In r²SCAN+rVV10, a gap as narrow as this crystal's is often half the real one, or less."]}, "run_times": {"relaxation_and_ground_state": ["r²SCAN+rVV10 single point, 2 runs (24 atoms, 15 k-points, spin-polarised): 16 s (light settings) and 25 s on 16 vCPUs (AMD EPYC).", "r²SCAN+rVV10 single point, 2 runs (24 atoms, 15 k-points): 30 s (light settings) and 37 s on 4 vCPUs (AMD EPYC).", "r²SCAN+rVV10 relaxation, 2 runs (24 atoms): 26 s (25 k-points, 5 steps) and 38 s (48 k-points, 2 steps) on 16 vCPUs (AMD EPYC).", "r²SCAN+rVV10 single point with band energies, 3 runs (24 atoms, 32 k-points): from 18 s (bands at 10 k-points) to 53 s (bands at 53 k-points) on 16 vCPUs (AMD EPYC), summing to 1.7 min.", "r²SCAN+rVV10+SOC single point with band energies (24 atoms, 15 k-points, bands at 9 k-points): 36 s on 16 vCPUs (AMD EPYC).", "Together these used 70 vCPU-minutes."]}}